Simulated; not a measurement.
{"formula": "Zr2(PO4)3", "space_group": "R-3c", "property": "electric field gradients and quadrupole couplings", "method": {"name": "r²SCAN", "program": "dft", "known_error": "In our tests on 74 crystals, none a known magnet or with a U, 83 quadrupole couplings lay typically 10% from the measured ones, but small ones can be far off, and in four salts with nearly degenerate d orbitals Fe's Mössbauer splittings were mostly 1.6 to 3 times too large."}, "notes": ["The gradients are for atoms at rest. Vzz is the tensor's principal value of largest size. A coupling is the size of eQVzz/h, for the isotope's tabulated quadrupole moment Q (Stone, IAEA, INDC(NDS)-0833, 2021). A site's number counts its element's sites in the structure's order.", "The gradients are those of the magnetic state, whose order, uneven filling of the orbitals or slight distortion can give a site a gradient or an asymmetry that the structure's symmetry forbids. Where it makes a site's atoms differ, the largest is given. An NQR line leaves out the hyperfine field of that order, which would split it.", "The remaining notes are on the crystal's structure and ground state.", "r²SCAN can give a metal moments that are too large, or that the real one lacks, and can choose the wrong order."], "caution": "Some of these results are doubtful; see the notes after them.", "structure": {"cell": {"a": 8.957, "c": 22.931}, "sites": [["Zr", "12c", 0, 0, 0.1412], ["P", "18e", 0.2811, 0, 0.25], ["O", "36f", 0.0296, 0.1981, 0.1964], ["O", "36f", 0.0327, 0.2076, 0.9071]], "relaxed_in": "r²SCAN", "starting_structure": "a calculated one from the Materials Project"}, "values": {"sites": {"Zr": {"Vzz_1e21_V_per_m2": 1.61, "asymmetry": 0.0, "isotope": "91Zr", "quadrupole_coupling_size_MHz": 6.86, "highest_NQR_line_MHz": 2.06}, "P": {"Vzz_1e21_V_per_m2": 0.54, "asymmetry": 0.04}, "O1": {"Vzz_1e21_V_per_m2": 8.06, "asymmetry": 0.23, "Vzz_axis": "towards a neighbouring P", "isotope": "17O", "quadrupole_coupling_size_MHz": 4.99, "highest_NQR_line_MHz": 1.48}, "O2": {"Vzz_1e21_V_per_m2": 8.21, "asymmetry": 0.12, "Vzz_axis": "towards a neighbouring P", "isotope": "17O", "quadrupole_coupling_size_MHz": 5.08, "highest_NQR_line_MHz": 1.52}}}, "ground_state": {"method": "r²SCAN", "program": "dft", "energy_above_hull_meV_per_atom": 61, "magnetic_order": "ferromagnetic", "kind_of_order_is_decided_in_this_method": false}, "notes_on_the_results": {"notes": ["By Löwdin's projections, O1's p orbital along the axis of Vzz holds 1.56 electrons, and the two across it 1.75 each on average; O2's p orbital along the axis of Vzz holds 1.56 electrons, and the two across it 1.75 each on average. These counts move charge from anions to cations, so they compare only between sites with like neighbours, and to about 0.03 electron. In our tests an imbalance of under 0.2 electron followed the gradient poorly.", "At Zr and P, a coarser mesh of k-points may change the gradient by up to a quarter, or by 0.04 × 10²¹ V/m² where it is small.", "The remaining notes are on the crystal's structure and ground state.", "The magnetic order is undecided, since the lowest states are too close to rank with confidence.", "The ground state's Fermi level lies about 0.1 eV below a gap of about 5.2 eV, with 2 holes between them for every 34 atoms. The crystal's carriers and moments are those of holes in its anions' p bands. A functional without exact exchange spreads such holes too far, and so can a hybrid on the same symmetric structure. A real crystal would probably trap them, on single anions or in bonds between two, and not be a magnetic metal."]}, "run_times": {"this_property": ["r²SCAN single point with electric field gradients, 2 runs (34 atoms, spin-polarised): 46 s (100 k-points) and 67 s (6×6×6 k-mesh) on 16 vCPUs (AMD EPYC).", "r²SCAN single point (34 atoms, 6×6×6 k-mesh, spin-polarised): 72 s on 16 vCPUs (AMD EPYC).", "Together these used 49 vCPU-minutes."]}}